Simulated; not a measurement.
{"formula": "BaAgB3S6", "space_group": "Cc", "property": "large polarons", "method": {"name": "r²SCAN, by Fröhlich's model and Feynman's solution of it, from the band masses, the Born charges and the vibrations at Γ", "program": "dft", "known_error": "In our tests on six simple semiconductors and halides, the electrons' coupling lay within 20% of the value that follows from measurements in five (listed by Devreese, arXiv:cond-mat/0004497) and was half of it in CuCl (whose measured phonon we took from memory), and holes, edges of d or f bands and compounds of Pb, Bi or Po weren't tested."}, "notes": ["Masses are in electron masses, at the polar phonons' energy from each band edge, and α is the Fröhlich coupling. The model leaves out short-range forces, which can trap a carrier whatever its α.", "Here k is in the reciprocal vectors of the cell that is given.", "The remaining notes are on the crystal's structure and ground state.", "r²SCAN puts Cu's and Ag's filled d levels too high, so such a compound's gap is typically 0.6 to 1.1 eV too narrow, and can close."], "values": {"electron_frohlich_coupling": 3.19, "electron_polaron_binding_meV": 76, "electron_polaron_mass_m_e": 3.7, "hole_frohlich_coupling": 2.82, "hole_polaron_binding_meV": 67, "hole_polaron_mass_m_e": 2.7, "mean_longitudinal_polar_phonon_meV": 23}, "structure": {"cell": {"a": 15.335, "b": 8.971, "c": 8.278, "beta": 118.25}, "sites": [["Ag", "4a", 0, 0.1153, 0], ["Ba", "4a", 0.1608, 0.372, 0.4633], ["B", "4a", 0.2026, 0.0449, 0.8953], ["B", "4a", 0.3294, 0.3174, 0.9184], ["B", "4a", 0.4194, 0.0085, 0.9891], ["S", "4a", 0.0244, 0.3953, 0.0317], ["S", "4a", 0.089, 0.0365, 0.3587], ["S", "4a", 0.2093, 0.2479, 0.8814], ["S", "4a", 0.3029, 0.0832, 0.4341], ["S", "4a", 0.3263, 0.4912, 0.3588], ["S", "4a", 0.4422, 0.2083, 0.9982]], "relaxed_in": "r²SCAN", "starting_structure": "a guess, made by putting other elements into another crystal's structure, and relaxing or resizing it with learned potentials"}, "ground_state": {"method": "r²SCAN", "program": "dft", "energy_above_hull_meV_per_atom": 0, "magnetic_order": "none"}, "notes_on_the_results": {"notes": ["ε∞ is 4.55 and ε₀ is 7.25, and 1/ε∞ − 1/ε₀, as a mean over directions, is 0.0834. The longitudinal polar modes that screen most lie between 12 and 112 meV. One mean stands for them only roughly.", "Electrons, at a point near k = (0.58, 0.32, −0.26): the conductivity mass is 1.7, and α uses ⟨√m⟩² = 1.9. Summed over the polar modes, α is 3.19, and with a mean phonon of 23 meV the length √(ħ/2mω) is 9.3 Å. The polaron is bound by 75.6 meV, and its mass is 3.7. With the band's anisotropy, the coupling is taken to add to the polaron's mass as α = 3.52 would in a round band. By direction and band, the masses run from about 1.0 to 5.6 or more, so one mass stands for them only roughly.", "Holes, at a point near k = (0, 0.63, 0): the conductivity mass is 1.5, and α uses ⟨√m⟩² = 1.6. Summed over the polar modes, α is 2.82, and with a mean phonon of 23 meV the length √(ħ/2mω) is 10.3 Å. The polaron is bound by 67.1 meV, and its mass is 2.7. Another valley at Γ, 0.10 eV further from the gap, is left out."]}, "run_times": {"this_property": ["r²SCAN DFPT Γ-point phonons, permittivity and Born charges with their ground state (22 atoms, 30 k-points, further k-points of its own for the field's response): 63 s on 16 vCPUs (AMD EPYC).", "r²SCAN single point with band energies, 2 runs (22 atoms, 24 k-points): 50 s (bands at 197 k-points) and 97 s (bands at 393 k-points) on 16 vCPUs.", "r²SCAN single point with band energies, 5 runs (22 atoms, 24 k-points): from 19 s (bands at 1 k-point) to 25 s (bands at 5 k-points) on 4 vCPUs, summing to 1.8 min.", "Together these used 63 vCPU-minutes."]}}